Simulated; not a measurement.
{"formula": "Zr4SnC2S", "space_group": "P-6m2", "property": "relaxed structure and formation energy", "method": {"name": "r²SCAN", "program": "dft", "known_error": "On alloys and other crystals with few anions or none in our tests, it missed measured formation enthalpies by 0.05 eV per atom and volumes by 1.5% on average. Its competing phases and elements may have used any of our builds. Put on one zero, their energies agreed within 0.13 meV per atom in nine of ten, but about one magnetic run in fifty ended in another state."}, "notes": ["A learned potential took the relaxation's first steps, and DFT finished it. No distortion of lower symmetry was looked for, except any that an order of spins or orbitals brings, so the crystal may be unstable against one.", "The values with spin–orbit coupling rest on a further run, with no atom moved. All the others leave it out.", "The hull is built from a list of measured and predicted phases of these elements, in the same method. Most of those were relaxed by a learned potential and then loosely by DFT, which in a few left the potential's cell as it was.", "In our tests the cohesive energies of 22 transition metals missed by 0.4 eV per atom on average, and a compound carries its elements' errors in proportion.", "The states at the Fermi level are averaged over about 0.1 eV.", "A label such as Zr1 counts that element's sites, in the structure's order.", "Our list of phases has no other structure of this formula, so none was compared."], "values": {"formation_energy_eV_per_atom": -1.217, "energy_above_hull_meV_per_atom": 0, "cohesive_energy_eV_per_atom": 6.74, "band_gap_eV": 0.0, "states_at_fermi_level_per_eV_per_atom": 0.38, "unenhanced_sommerfeld_coefficient_mJ_per_K2_per_mol_of_atoms": 0.88, "density_g_per_cm3": 6.67, "volume_Å3_per_atom": 16.8, "magnetic_order": "none", "formation_energy_with_spin_orbit_eV_per_atom": -1.217, "band_gap_with_spin_orbit_eV": 0.0, "states_at_fermi_level_with_spin_orbit_per_eV_per_atom": 0.37, "dimensions_of_bonding": 3, "is_polar": false, "nearest_neighbours_Å": {"Zr–C": 2.32, "Zr–S": 2.68, "Zr–Sn": 3.11}, "neighbours": {"Zr1": "3 C at 2.32 Å, 3 S at 2.68 Å and 10 Zr (3 at 3.16, 6 at 3.40 and 1 at 3.64 Å) [ZrC₃S₃ octahedron, angles 79 to 94°]", "Zr2": "3 C at 2.32 Å, 3 Sn at 3.11 Å and 9 Zr (3 at 3.16 and 6 at 3.40 Å)", "Sn": "6 Zr at 3.11 Å and 6 Sn at 3.40 Å [anticuboctahedron]", "C": "6 Zr at 2.32 Å", "S": "6 Zr at 2.68 Å"}, "lowest_mixture_of_other_formulas": [{"formula": "Zr2CS", "space_group": "P6_3/mmc", "share_of_atoms": 0.5, "formation_energy_eV_per_atom": -1.552, "structure_is_from": "the Materials Project"}, {"formula": "Zr2SnC", "space_group": "P6_3/mmc", "share_of_atoms": 0.5, "formation_energy_eV_per_atom": -0.879, "structure_is_from": "the Materials Project"}], "energy_above_that_mixture_meV_per_atom": -1}, "structure": {"cell": {"a": 3.397, "c": 13.447}, "sites": [["Zr", "2g", 0, 0, 0.3645], ["Zr", "2h", "1/3", "2/3", 0.1798], ["Sn", "1a", 0, 0, 0], ["C", "2i", "2/3", "1/3", 0.2716], ["S", "1d", "1/3", "2/3", 0.5]], "relaxed_in": "r²SCAN", "before_relaxation": {"source": "a calculated one from the Open Quantum Materials Database", "space_group": "P-6m2", "cell": {"a": 3.403, "c": 13.491}, "sites": [["Zr", "2g", 0, 0, 0.3647], ["Zr", "2h", "1/3", "2/3", 0.1796], ["Sn", "1a", 0, 0, 0], ["C", "2i", "2/3", "1/3", 0.2708], ["S", "1d", "1/3", "2/3", 0.5]]}}, "notes_on_the_results": {"notes": ["Through its 3 C and 3 S, Zr1 shares a face with 1 Zr, edges with 9 Zr, and corners with 9 Zr (Zr–C/S–Zr 137 to 180°). Through its 3 C, Zr2 shares edges with 3 Zr, and corners with 9 Zr (Zr–C–Zr 94 to 180°). That count leaves out Sn.", "The formation energy is relative to ω-Zr (lower in r²SCAN than its usual form), grey Sn, graphite and orthorhombic S₈.", "The relaxed crystal is itself among the listed phases, one from OQMD.", "No lower state came from starting with parallel spins."]}, "run_times": {"relaxation_and_ground_state": ["The learned potential PET-MAD, first guess at the structure, which DFT may not use (8 atoms): 10 s on 4 vCPUs (Intel Xeon).", "r²SCAN single point, 5 runs (8 atoms): from 8 s (363 k-points, light settings) to 18 s (900 k-points) on 4 vCPUs (AMD EPYC), summing to 62 s.", "r²SCAN relaxation (8 atoms, 363 k-points, 5 steps): 16 s on 4 vCPUs (AMD EPYC).", "r²SCAN relaxation (8 atoms, 900 k-points, 4 steps): 10 s on 16 vCPUs (AMD EPYC).", "r²SCAN single point with band energies (8 atoms, 432 k-points, bands at 144 k-points): 22 s on 4 vCPUs (AMD EPYC).", "r²SCAN single point with density of states (8 atoms, 243 k-points, 1,944-point k-mesh for the density of states): 17 s on 4 vCPUs (AMD EPYC).", "r²SCAN+SOC single point with density of states (8 atoms, 243 k-points, 1,944-point k-mesh for the density of states): 21 s on 16 vCPUs (AMD EPYC).", "Together these used 17 vCPU-minutes."]}}